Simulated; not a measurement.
{"formula": "ErRh2B2C", "space_group": "I4/mmm", "property": "Bader charges", "method": {"name": "r²SCAN, with Bader's analysis of the density", "program": "our DFT code", "known_error": "In our tests on ten compounds of lanthanides with 4f in the core, our DFT code's charge on the lanthanide was 0.03 to 0.08 e higher than VASP's, and no other element's differed by more."}, "notes": ["A Bader charge is not an oxidation state: in a salt it's usually smaller, and in an alloy it also counts how the atoms share the space.", "Our own script averages the atoms' charges, and gives any maximum of the density on a bond between two like atoms of a non-metal or metalloid to those atoms.", "Electrons between the atoms, as in an electride, count as an atom's unless the density has a maximum there.", "The remaining notes are on the crystal's structure and ground state.", "Er is calculated as trivalent, with its 4f electrons held in the core, so their moment and levels are left out. Its PAW file is pslibrary's, regenerated with an added f projector that was set by agreement with VASP."], "values": {"mean_charges_e": {"Er": 1.87, "Rh": -0.5, "B": 0.78, "C": -2.43}, "mean_basin_volumes_Å3": {"Er": 14.4, "Rh": 16.2, "B": 5.3, "C": 15.1}}, "structure": {"cell": {"a": 3.746, "c": 10.348}, "sites": [["Er", "2a", 0, 0, 0], ["Rh", "4d", 0, 0.5, 0.25], ["B", "4e", 0, 0, 0.356], ["C", "2b", 0, 0, 0.5]], "relaxed_in": "r²SCAN", "starting_structure": "a calculated one from the Materials Project"}, "ground_state": {"method": "r²SCAN", "program": "our DFT code", "energy_above_hull_meV_per_atom": 15, "magnetic_order_without_4f_moments": "none"}, "run_times": {"this_property": ["Our DFT code, r²SCAN single point with Bader charges (6 atoms, 1,200 k-points): 20 s on 4 vCPUs (AMD EPYC)."]}}